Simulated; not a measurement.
{"property": "hyperfine couplings of a paramagnetic defect, as ESR and ENDOR would see them", "host": "wurtzite AlN", "formula": "AlN", "defect": "Zn on a site of Al next to a vacancy of N", "symbol": "Zn_Al–v_N", "charge": -1, "spin_S": "1/2", "method": "Every coupling is calculated by DFT, and not measured, in the plane-wave PAW program VASP 6.6.1 (a patched build), with the tensors as in Szász, Hornos, Marsman and Gali (Phys. Rev. B 88, 075202). Each is under its method's name: the screened hybrid HSE06; DD-PBE0, an unscreened hybrid with a share of 1/ε∞ = 0.236 of exact exchange (with ε∞ from r²SCAN in our DFT code); the meta-GGA r²SCAN; or the GGA PBEsol. With less exact exchange a trapped carrier tends to spread further. The cell has 160 sites, on r²SCAN's lattice from our DFT code, with the Γ point alone, a cutoff of 400 eV and the PAW files Al_GW, N and Zn_GW. The starting structure and the spin came from an earlier search over sites, shapes and spins, in r²SCAN and HSE06 in our DFT code. HSE06 relaxed it at that spin, aiming at forces under 0.05 eV/Å. Each method was then made self-consistent at that one structure and spin, from HSE06's orbitals. To show the one k-point's error, which is probably smaller in the hybrids, PBEsol was also run on a 2×2×2 Monkhorst–Pack mesh. The contact term includes VASP's perturbative term for the core's polarisation at N, which VASP finds with a GGA's potential in every method. It leaves out the frozen core's polarisation at Al and Zn. The calculation is scalar-relativistic, with no spin–orbit coupling, and so has no g shift and no orbital term. It has no vibrations either. Nuclear spins, moments and abundances are from EasySpin's table, after Stone (IAEA INDC(NDS)-0658 and 0650). For Zn the quadrupole moment is from Stone's later table (INDC(NDS)-0833).", "lab_check": "For nuclei other than transition-metal guests' own, the method passed its check against 73 measured couplings of 45 centres: HSE06's median error in a coupling's size was 7%, with 65 within 30%. DD-PBE0's was 7%, r²SCAN's 10% and PBEsol's 19%. HSE06's median error in 16 measured quadrupole couplings' sizes was 8%, and 58 of 71 centres had the point group of their source's model. Signs weren't checked, and many of the measured values were read from abstracts or from others' tables. Another 8 measured centres have no finished calculation.", "known_error": "In tests in HSE06 on a few centres, the largest coupling of the atom with the most spin changed by up to 7% in a cell twice as large (5 centres, in SiC, AlN, Si₃N₄ and HfO₂), by up to 3% with a higher cutoff and finer grids (9 centres), and by under 1% when relaxed further (10). In the first two of those tests, weaker couplings changed by up to 11% and 6%. All of those were at the Γ point. For five more centres in smaller cells of InGaZnO₄, In₂O₃ and ZnO, three of them at a mean-value point, the higher cutoff and finer grids changed none by over 4%. In narrower gaps the spin reaches further, and the errors are larger: for Se⁺ in Si, in PBEsol, 512 sites on a mesh changed the nearest Si's coupling by about 20%, and a weaker one by over a factor of two. Each PAW file was tested on a few small radicals or free ions, against all-electron X2C in PySCF in the same functional, with the coupling's operator by our own code. Each isotope below has VASP's error in a for the worst test with s-like spin, and for the worst with pure p or d spin, whose a comes from polarisation alone, where there was such a test. Those errors are percentages of the all-electron HSE06 value, and a positive one lies on the side away from zero. With p or d spin, much of r²SCAN's and PBEsol's difference from HSE06 in a is this error in the core's treatment, so b and the atoms' spins compare the functionals more fairly. The field gradients weren't tested in that way. Quadrupole couplings of B, Zn, Ga, Ge and In may be somewhat off. Searching 61 defects again, with three times the random moves, found a lower state at 7 of their 183 stable charges (4%).", "definitions": "Couplings are for H = S·A·I, with the state's whole spin S, and include the sign of the isotope's magnetic moment. The isotropic part a is the contact term. The axial part b is half of the dipolar principal value of largest size, so an axial tensor has a + 2b along its axis and a − b across it. At g = 2, 28.0 MHz splits a line by 1 mT. Vzz is the electric field gradient's principal value of largest size, and η is |Vxx − Vyy|/|Vzz|. In the methods other than HSE06, b and Vzz are from the principal values whose axes lie nearest to HSE06's. An atom's spin is the net spin, in electrons, of all the space that is nearer to it than to any other atom, so a vacancy's is shared among its neighbours. The parts by angular momentum are those within its PAW sphere, which misses much of a diffuse orbital and can take in some of a neighbour's. Places are in Å from the defect's middle. They and the axes are in the Cartesian frame of the primitive cell below. A small v is a vacancy.", "notes": ["The quadrupole coupling of Al may be somewhat too small, through its PAW file."], "structure_in_HSE06": {"in_words": "One Zn lies on a 4-fold site of Al, with 3 N at 2.03 to 2.09 Å. A 4-fold site of N is empty, 1.73 Å from the Zn.", "atoms_as_element_x_y_z_spin": ["Zn 0.72 0.42 0.24 0.08", "Al -2.23 0.37 0.40 0.17", "Al -0.80 -2.13 0.40 0.17", "Al -0.64 -0.37 -2.15 0.20", "N 2.47 -0.47 -0.28 0.02", "N 0.83 2.38 -0.28 0.02", "N 0.80 0.46 2.33 0.00"]}, "spin_on_all_atoms_by_element": {"HSE06": {"Al": 0.63, "N": 0.28, "Zn": 0.08}, "DD-PBE0": {"Al": 0.63, "N": 0.29, "Zn": 0.08}, "r²SCAN": {"Al": 0.62, "N": 0.29, "Zn": 0.08}, "PBEsol": {"Al": 0.62, "N": 0.3, "Zn": 0.08}, "PBEsol on the mesh": {"Al": 0.62, "N": 0.29, "Zn": 0.09}}, "isotopes": {"⁶⁷Zn": {"I": "5/2", "γ/2π_MHz/T": 2.669, "Q_barn": 0.122, "natural_abundance_percent": 4.1, "tests_on_radicals": {"with s-like spin": {"all_electron_a_in_HSE06_MHz": 577, "VASP's_error_percent": {"HSE06": -2, "r²SCAN": -1, "PBEsol": 0}}, "VASP's_error_in_b_in_HSE06_percent": 3}}, "²⁷Al": {"I": "5/2", "γ/2π_MHz/T": 11.103, "Q_barn": 0.1466, "natural_abundance_percent": 100.0, "tests_on_radicals": {"with s-like spin": {"all_electron_a_in_HSE06_MHz": 640, "VASP's_error_percent": {"HSE06": -1, "r²SCAN": -5, "PBEsol": 0}}, "with pure p spin": {"all_electron_a_in_HSE06_MHz": -118, "VASP's_error_percent": {"HSE06": 4, "r²SCAN": 11, "PBEsol": -4}}, "VASP's_error_in_b_in_HSE06_percent": 0}}, "¹⁴N": {"I": "1", "γ/2π_MHz/T": 3.078, "Q_barn": 0.02044, "natural_abundance_percent": 99.632, "tests_on_radicals": {"with s-like spin": {"all_electron_a_in_HSE06_MHz": 127, "VASP's_error_percent": {"HSE06": 2, "r²SCAN": 13, "PBEsol": 5}}, "with pure p spin": {"all_electron_a_in_HSE06_MHz": 26.2, "VASP's_error_percent": {"HSE06": 6, "r²SCAN": 67, "PBEsol": 22}}, "VASP's_error_in_b_in_HSE06_percent": 3}}}, "about_the_shells": "No symmetry was imposed on the runs. The approximate point group has those of the crystal's operations that keep the nearby atoms within 0.07 Å (0.2 Å in a flexible network, if its bonds match), and the main spins and their couplings within 15%, in HSE06 or on a mesh if one was run. Spins and tensors are averaged over it, since the supercell and its k-point often have less symmetry than the defect. Where they split like nuclei by more than that, the group found is too low. A shell is the nuclei of one element that lie about as far from the defect's middle and whose principal values match within about 5% of the largest, by symmetry or by chance. Its values are their mean, and its place, neighbours and axis are those of one of them. Only the defect's own atoms, those with the most spin and the most strongly coupled are given, and none that lies nearly as close to the defect's image in the next cell. The values are for one frozen structure, whose spin can be gathered on fewer atoms than ESR finds. A real centre that hops or tunnels between like distortions shows their average, and one on another of the host's sites may differ.", "approximate_point_group": "Cs", "shells": [{"nucleus": "⁶⁷Zn", "count": 1, "role": "the defect's own", "place_Å": "0.72 0.42 0.24", "from_the_nearest_atom_with_the_most_spin_Å": 2.86, "neighbours": "3 N at 2.03 to 2.09 Å", "spin_on_each_atom": {"HSE06": 0.083, "DD-PBE0": 0.083, "r²SCAN": 0.082, "PBEsol": 0.083, "PBEsol on the mesh": 0.087}, "spin_in_its_sphere_in_HSE06": {"s": 0.014, "p": 0.015, "d": 0.009}, "isotropic_a_MHz": {"HSE06": 62.6, "DD-PBE0": 62.9, "r²SCAN": 73.7, "PBEsol": 70.3, "PBEsol on the mesh": 83.9}, "axial_b_MHz": {"HSE06": 4.58, "DD-PBE0": 4.6, "r²SCAN": 4.8, "PBEsol": 4.35, "PBEsol on the mesh": 4.41}, "principal_values_in_HSE06_MHz": [71.7, 58.2, 57.8], "axis_of_b_in_HSE06": "0.48 0.28 0.83", "quadrupole_coupling_eQVzz/h_MHz": {"HSE06": 9.81, "DD-PBE0": 9.85, "r²SCAN": 9.21, "PBEsol": 10.4, "PBEsol on the mesh": 9.8}, "η_in_HSE06": 0.36}, {"nucleus": "²⁷Al", "count": 1, "role": "the one with the most spin in HSE06", "place_Å": "-0.64 -0.37 -2.15", "neighbours": "3 N at 1.88 to 1.91 Å", "spin_on_each_atom": {"HSE06": 0.196, "DD-PBE0": 0.195, "r²SCAN": 0.191, "PBEsol": 0.173, "PBEsol on the mesh": 0.167}, "spin_in_its_sphere_in_HSE06": {"s": 0.032, "p": 0.046, "d": 0.005}, "isotropic_a_MHz": {"HSE06": 298, "DD-PBE0": 296, "r²SCAN": 299, "PBEsol": 265, "PBEsol on the mesh": 254}, "axial_b_MHz": {"HSE06": 19.0, "DD-PBE0": 18.9, "r²SCAN": 18.5, "PBEsol": 16.3, "PBEsol on the mesh": 15.5}, "principal_values_in_HSE06_MHz": [336, 280, 278], "axis_of_b_in_HSE06": "0.21 0.12 0.97", "quadrupole_coupling_eQVzz/h_MHz": {"HSE06": 5.54, "DD-PBE0": 5.59, "r²SCAN": 5.43, "PBEsol": 6.19, "PBEsol on the mesh": 6.34}, "η_in_HSE06": 0.9}, {"nucleus": "²⁷Al", "count": 2, "place_Å": "-0.80 -2.13 0.40", "from_the_nearest_atom_with_the_most_spin_Å": 3.11, "neighbours": "3 N at 1.90 to 1.94 Å", "spin_on_each_atom": {"HSE06": 0.168, "DD-PBE0": 0.168, "r²SCAN": 0.171, "PBEsol": 0.162, "PBEsol on the mesh": 0.162}, "spin_in_its_sphere_in_HSE06": {"s": 0.015, "p": 0.03, "d": 0.013}, "isotropic_a_MHz": {"HSE06": 144, "DD-PBE0": 145, "r²SCAN": 150, "PBEsol": 148, "PBEsol on the mesh": 152}, "axial_b_MHz": {"HSE06": 15.3, "DD-PBE0": 15.3, "r²SCAN": 16.2, "PBEsol": 13.8, "PBEsol on the mesh": 13.8}, "principal_values_in_HSE06_MHz": [175, 130, 128], "axis_of_b_in_HSE06": "-0.53 0.84 0.13", "quadrupole_coupling_eQVzz/h_MHz": {"HSE06": 6.42, "DD-PBE0": 6.44, "r²SCAN": 6.2, "PBEsol": 6.25, "PBEsol on the mesh": 6.17}, "η_in_HSE06": 0.17}, {"nucleus": "¹⁴N", "count": 1, "place_Å": "0.89 0.51 -2.80", "from_the_nearest_atom_with_the_most_spin_Å": 1.88, "neighbours": "4 Al at 1.87 to 1.89 Å", "spin_on_each_atom": {"HSE06": 0.049, "DD-PBE0": 0.048, "r²SCAN": 0.049, "PBEsol": 0.047, "PBEsol on the mesh": 0.046}, "spin_in_its_sphere_in_HSE06": {"s": 0.007, "p": 0.027}, "isotropic_a_MHz": {"HSE06": 21.9, "DD-PBE0": 21.8, "r²SCAN": 22.7, "PBEsol": 20.5, "PBEsol on the mesh": 21.2}, "core's_part_of_a_in_HSE06_MHz": -1.73, "axial_b_MHz": {"HSE06": 2.22, "DD-PBE0": 2.21, "r²SCAN": 2.27, "PBEsol": 2.06, "PBEsol on the mesh": 1.95}, "principal_values_in_HSE06_MHz": [26.3, 19.8, 19.5], "axis_of_b_in_HSE06": "-0.50 -0.29 0.82", "quadrupole_coupling_eQVzz/h_MHz": {"HSE06": -0.19, "DD-PBE0": -0.19, "r²SCAN": -0.18, "PBEsol": -0.18, "PBEsol on the mesh": -0.19}, "η_in_HSE06": 0.48}, {"nucleus": "¹⁴N", "count": 2, "place_Å": "-0.72 -2.24 2.31", "from_the_nearest_atom_with_the_most_spin_Å": 4.84, "neighbours": "4 Al at 1.87 to 1.91 Å", "spin_on_each_atom": {"HSE06": 0.04, "DD-PBE0": 0.04, "r²SCAN": 0.041, "PBEsol": 0.039, "PBEsol on the mesh": 0.037}, "spin_in_its_sphere_in_HSE06": {"s": 0.006, "p": 0.019}, "isotropic_a_MHz": {"HSE06": 17.6, "DD-PBE0": 17.6, "r²SCAN": 18.8, "PBEsol": 16.0, "PBEsol on the mesh": 16.6}, "core's_part_of_a_in_HSE06_MHz": -1.2, "axial_b_MHz": {"HSE06": 1.63, "DD-PBE0": 1.63, "r²SCAN": 1.7, "PBEsol": 1.5, "PBEsol on the mesh": 1.4}, "principal_values_in_HSE06_MHz": [20.8, 16.0, 15.9], "axis_of_b_in_HSE06": "0.29 -0.58 0.76", "quadrupole_coupling_eQVzz/h_MHz": {"HSE06": 0.14, "DD-PBE0": 0.14, "r²SCAN": 0.15, "PBEsol": 0.16, "PBEsol on the mesh": 0.16}, "η_in_HSE06": 0.69}, {"nucleus": "²⁷Al", "count": 1, "place_Å": "0.86 0.49 -4.67", "from_the_nearest_atom_with_the_most_spin_Å": 3.05, "neighbours": "4 N at 1.87 to 1.89 Å", "spin_on_each_atom": {"HSE06": 0.008, "DD-PBE0": 0.008, "r²SCAN": 0.008, "PBEsol": 0.008, "PBEsol on the mesh": 0.009}, "spin_in_its_sphere_in_HSE06": {"s": 0.002, "p": 0.003, "d": 0.001}, "isotropic_a_MHz": {"HSE06": 16.2, "DD-PBE0": 16.3, "r²SCAN": 17.1, "PBEsol": 17.7, "PBEsol on the mesh": 19.4}, "axial_b_MHz": {"HSE06": 1.34, "DD-PBE0": 1.33, "r²SCAN": 1.39, "PBEsol": 1.29, "PBEsol on the mesh": 1.36}, "principal_values_in_HSE06_MHz": [18.9, 14.9, 14.7], "axis_of_b_in_HSE06": "0.30 0.17 0.94", "quadrupole_coupling_eQVzz/h_MHz": {"HSE06": 0.71, "DD-PBE0": 0.71, "r²SCAN": 0.69, "PBEsol": 0.7, "PBEsol on the mesh": 0.77}, "η_in_HSE06": 0.78}, {"nucleus": "²⁷Al", "count": 2, "place_Å": "0.84 -3.11 2.85", "from_the_nearest_atom_with_the_most_spin_Å": 5.9, "neighbours": "4 N at 1.87 to 1.90 Å", "spin_on_each_atom": {"HSE06": 0.007, "DD-PBE0": 0.007, "r²SCAN": 0.007, "PBEsol": 0.008, "PBEsol on the mesh": 0.008}, "spin_in_its_sphere_in_HSE06": {"s": 0.001, "p": 0.002, "d": 0.001}, "isotropic_a_MHz": {"HSE06": 12.9, "DD-PBE0": 13.0, "r²SCAN": 14.2, "PBEsol": 13.6, "PBEsol on the mesh": 13.9}, "axial_b_MHz": {"HSE06": 1.17, "DD-PBE0": 1.17, "r²SCAN": 1.25, "PBEsol": 1.22, "PBEsol on the mesh": 1.21}, "principal_values_in_HSE06_MHz": [15.2, 11.8, 11.6], "axis_of_b_in_HSE06": "0.97 -0.24 -0.02", "quadrupole_coupling_eQVzz/h_MHz": {"HSE06": 2.56, "DD-PBE0": 2.57, "r²SCAN": 2.52, "PBEsol": 2.48, "PBEsol on the mesh": 2.45}, "η_in_HSE06": 0.84}, {"nucleus": "¹⁴N", "count": 2, "place_Å": "-3.84 -0.41 -0.25", "from_the_nearest_atom_with_the_most_spin_Å": 3.72, "neighbours": "4 Al at 1.88 to 1.90 Å", "spin_on_each_atom": {"HSE06": 0.03, "DD-PBE0": 0.03, "r²SCAN": 0.032, "PBEsol": 0.03, "PBEsol on the mesh": 0.031}, "spin_in_its_sphere_in_HSE06": {"s": 0.004, "p": 0.015}, "isotropic_a_MHz": {"HSE06": 12.5, "DD-PBE0": 12.5, "r²SCAN": 14.4, "PBEsol": 11.7, "PBEsol on the mesh": 14.1}, "core's_part_of_a_in_HSE06_MHz": -0.97, "axial_b_MHz": {"HSE06": 1.32, "DD-PBE0": 1.33, "r²SCAN": 1.48, "PBEsol": 1.28, "PBEsol on the mesh": 1.24}, "principal_values_in_HSE06_MHz": [15.1, 11.2, 11.1], "axis_of_b_in_HSE06": "0.93 -0.22 0.29", "quadrupole_coupling_eQVzz/h_MHz": {"HSE06": -0.2, "DD-PBE0": -0.2, "r²SCAN": -0.2, "PBEsol": -0.21, "PBEsol on the mesh": -0.18}, "η_in_HSE06": 0.85}], "agreement_between_methods": {"about": "Each is against HSE06. The overlap is 1 − Σ|s − s′|/Σ(|s| + |s′|) over all atoms, and is 1 where their spins are the same. The counts and the mean are over the shells above that have a principal value of 5 MHz or more in HSE06, and the mean is of the changes' sizes, in the principal value whose axis lies nearest to that of HSE06's largest. DD-PBE0 has nearly HSE06's share of exact exchange in this host, so their agreement is little test.", "DD-PBE0": {"overlap_of_the_atoms'_spins": 1.0, "shells_with_the_same_sign_of_a": "8 of 8", "same_strongest_shell": true, "mean_change_in_the_largest_principal_value_percent": 0}, "r²SCAN": {"overlap_of_the_atoms'_spins": 0.98, "shells_with_the_same_sign_of_a": "8 of 8", "same_strongest_shell": true, "mean_change_in_the_largest_principal_value_percent": 8}, "PBEsol": {"overlap_of_the_atoms'_spins": 0.96, "shells_with_the_same_sign_of_a": "8 of 8", "same_strongest_shell": true, "mean_change_in_the_largest_principal_value_percent": 7}}, "host_crystal": {"space_group": "P6_3mc", "primitive_cell_Å": ["3.1071 0.0000 0.0000", "-1.5536 2.6908 0.0000", "0.0000 0.0000 4.9789"], "supercell_matrix": [[-4, 0, 0], [1, -2, 2], [2, 5, 0]], "nearest_image_Å": 12.4}, "run_times": ["a rough start in PBEsol or PBEsol+U, an HSE06 relaxation, and the couplings in HSE06 and then in the three other methods, and in PBEsol on a mesh, in VASP (159 atoms): 3,848 s on 16 vCPUs (AMD EPYC)."]}